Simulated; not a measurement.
{"material": "La(111) on Ta-ended Ta₂B(001) (CuAl₂ structure)", "family": "metal films on borides", "design": {"metal": "La(111)", "substrate": "Ta2B(001):Ta"}, "interface": "La(111) on Ta-ended Ta₂B(001) (CuAl₂ structure)", "metal_structure": "fcc", "model": "A clean film on a clean face, at 0 K. It is strained to a common cell with at least six of its atoms to a layer, and never to a smaller one or a multiple of that, even where the two lattices match, so it usually meets the face at many different sites. The work of adhesion is the work to part them, or twice the metal's surface energy if that is less. The contact angle follows from it by the Young–Dupré equation.", "method": "r²SCAN+rVV10 with PAW at 450 eV, in the DFT code. The learned potential PET-MAD searched for the face's reconstruction and the film's placing, and DFT relaxed the lowest that it found, with the ceramic's lower half held and the film's outer layers rigid. There is no dipole correction. Each material's crystal and surface energy, and an insulator's band edges, were calculated once beforehand, and aren't among this design's timed runs.", "check_against_measurements": {"summary": "The work of adhesion was compared with published wetting, mostly read at second hand (Samsonov 1973, Passerone 2006 and 2007, and others). Nearly all is of liquid drops, whose works were divided by 0.78, the median ratio of the liquids' measured tensions to the calculated surface energies. On 18 pairs, changes were 1.21 J/m² off, against 1.36 for predicting none. All 18 were calculated to wet fully, though 13 were measured at over 90°, perhaps on oxidised faces. Each value is then twice the metal's surface energy, whatever the substrate. With one disputed pair, Cu on TiB₂, the method is no better than predicting no change. The height is unchecked. Those pairs are all on TiB₂, ZrB₂ and HfB₂, so the other borides are unchecked, as are films of Sb, Bi and compounds.", "properties": {"work of adhesion": {"bar": "missed, with an error in a change of 1.21 J/m² where at most 0.45 was allowed, and 55% of signs right where 80% were needed", "least_change_taken_as_resolved": "1.3 J/m²"}}}, "known_limit": "The work to part is the strained film's, while the metal's surface energy is the unstrained one. The contact angle, the cap on the work of adhesion and any interface energy therefore mix the two, and may be biased where the strain changes the film's area by over 5%, as it does in this cell. The size of that bias wasn't calculated.", "warnings": ["This face's ending names its highest atoms, or an ionic crystal's highest cation, which needn't make up its whole outer plane.", "To fit the cell, the film is strained by over 7% in one direction, far more than a thick film would hold. The work to part is that strained film's, while the metal's surface energy, which sets the contact angle and caps the work of adhesion, is the unstrained one."], "work_of_adhesion_J_per_m2": 1.7, "work_to_part_J_per_m2": 2.84, "work_to_part_before_sides_relax_J_per_m2": 3.04, "work_to_part_by_PET_MAD_J_per_m2": 2.56, "given_back_as_sides_relax_J_per_m2": {"film": 0.1, "ceramic": 0.09}, "contact_angle_degrees": 0, "metal_surface_energy_J_per_m2": 0.85, "ceramic_surface_energy_mean_of_both_faces_J_per_m2": 3.34, "first_layer_above_highest_ceramic_atom_angstrom": 2.81, "first_layer_to_nearest_ceramic_atom": {"La–Ta": {"least_angstrom": 3.02, "mean_angstrom": 3.22, "film_atoms": 6, "film_atoms_near_the_least": 5, "near_means_within_angstrom": 0.35}, "La–B": {"least_angstrom": 3.4, "mean_angstrom": 4.29, "film_atoms": 6, "film_atoms_near_the_least": 2, "near_means_within_angstrom": 0.35}}, "in_the_top_angstrom_of_a_cell_of_the_bare_face": "4 Ta", "area_angstrom2": 66.7, "film_principal_strains": [0.041, -0.0985], "angle_as_laid_between_film_shortest_in_plane_bond_and_face_shortest_repeat_degrees": 0.0, "k_mesh": [5, 2, 1], "crystals": ["Ta₂B is indexed in I4/mcm, with a = 5.775 Å, c = 4.853 Å, as DFT relaxed it. It started from the Crystallography Open Database's entry 1511330, which PET-MAD relaxed first."], "structure_relaxed_by_PET_MAD": {"cell_angstrom": [[5.775, 0.0, 0.0], [0.0, 11.55, 0.0], [0.0, 0.0, 30.968]], "elements": ["Ta", "Ta", "Ta", "Ta", "Ta", "Ta", "Ta", "Ta", "B", "B", "B", "B", "Ta", "Ta", "Ta", "Ta", "Ta", "Ta", "Ta", "Ta", "B", "B", "B", "B", "Ta", "Ta", "Ta", "Ta", "Ta", "Ta", "Ta", "Ta", "B", "B", "B", "B", "Ta", "Ta", "Ta", "Ta", "Ta", "Ta", "Ta", "Ta", "B", "B", "B", "B", "La", "La", "La", "La", "La", "La", "La", "La", "La", "La", "La", "La", "La", "La", "La", "La", "La", "La", "La", "La", "La", "La", "La", "La"], "positions_angstrom": [[4.722, 9.47, 13.393], [4.701, 3.885, 13.499], [1.128, 7.826, 13.436], [1.005, 1.916, 13.432], [2.06, 10.581, 13.425], [1.89, 4.647, 13.509], [3.739, 6.764, 13.421], [3.852, 1.108, 13.456], [2.891, 8.663, 12.007], [2.876, 2.886, 12.073], [-0.002, 11.501, 12.529], [0.002, 5.811, 12.508], [1.879, 6.699, 11.028], [1.874, 0.924, 11.018], [4.848, 7.649, 11.02], [4.846, 1.874, 11.03], [3.902, 10.629, 11.021], [3.9, 4.838, 11.036], [0.929, 9.678, 11.018], [0.927, 3.902, 11.039], [0.002, 0.002, 9.692], [-0.001, 5.769, 9.712], [2.889, 8.661, 10.004], [2.886, 2.889, 9.998], [4.812, 9.626, 8.572], [4.812, 3.85, 8.572], [0.963, 7.7, 8.572], [0.963, 1.925, 8.572], [1.925, 10.588, 8.572], [1.925, 4.812, 8.572], [3.85, 6.738, 8.572], [3.85, 0.963, 8.572], [2.888, 8.663, 7.351], [2.888, 2.888, 7.351], [5.775, 11.55, 7.35], [5.775, 5.775, 7.35], [1.92, 6.743, 6.147], [1.92, 0.968, 6.147], [4.807, 7.695, 6.148], [4.807, 1.92, 6.148], [3.855, 10.583, 6.148], [3.855, 4.808, 6.148], [0.967, 9.63, 6.148], [0.967, 3.854, 6.148], [5.775, 11.55, 5.5], [5.775, 5.774, 5.5], [2.887, 8.663, 5.5], [2.887, 2.888, 5.5], [5.772, 6.594, 15.931], [2.94, 5.425, 16.478], [5.69, 10.971, 15.817], [2.864, 9.041, 16.296], [5.722, 14.627, 16.395], [2.628, 13.099, 16.332], [2.63, 7.023, 19.47], [5.477, 4.754, 19.181], [2.479, 10.73, 19.353], [5.579, 8.598, 19.071], [2.711, 14.533, 19.405], [5.545, 12.369, 19.16], [4.943, 6.881, 22.448], [2.055, 4.956, 22.448], [4.943, 10.731, 22.448], [2.055, 8.806, 22.448], [4.943, 14.581, 22.448], [2.055, 12.656, 22.448], [6.868, 6.881, 25.468], [3.98, 4.956, 25.468], [6.868, 10.731, 25.468], [3.98, 8.806, 25.468], [6.868, 14.581, 25.468], [3.98, 12.656, 25.468]]}, "structure_relaxed_by_DFT": {"cell_angstrom": [[5.775, 0.0, 0.0], [0.0, 11.55, 0.0], [0.0, 0.0, 30.968]], "elements": ["Ta", "Ta", "Ta", "Ta", "Ta", "Ta", "Ta", "Ta", "B", "B", "B", "B", "Ta", "Ta", "Ta", "Ta", "Ta", "Ta", "Ta", "Ta", "B", "B", "B", "B", "Ta", "Ta", "Ta", "Ta", "Ta", "Ta", "Ta", "Ta", "B", "B", "B", "B", "Ta", "Ta", "Ta", "Ta", "Ta", "Ta", "Ta", "Ta", "B", "B", "B", "B", "La", "La", "La", "La", "La", "La", "La", "La", "La", "La", "La", "La", "La", "La", "La", "La", "La", "La", "La", "La", "La", "La", "La", "La"], "positions_angstrom": [[4.713, 9.492, 13.362], [4.725, 3.834, 13.411], [1.104, 7.827, 13.37], [1.015, 1.977, 13.397], [2.064, 10.561, 13.382], [1.92, 4.72, 13.399], [3.76, 6.755, 13.393], [3.826, 1.082, 13.399], [2.894, 8.663, 12.008], [2.883, 2.89, 12.073], [0.005, 11.54, 12.457], [-0.004, 5.795, 12.408], [1.898, 6.702, 10.985], [1.894, 0.933, 10.991], [4.844, 7.669, 10.981], [4.846, 1.898, 10.986], [3.886, 10.629, 10.986], [3.879, 4.842, 10.988], [0.933, 9.661, 10.982], [0.934, 3.878, 10.987], [0.002, 0.003, 9.708], [-0.001, 5.773, 9.718], [2.889, 8.666, 9.957], [2.888, 2.886, 9.932], [4.812, 9.626, 8.572], [4.812, 3.85, 8.572], [0.963, 7.7, 8.572], [0.963, 1.925, 8.572], [1.925, 10.588, 8.572], [1.925, 4.812, 8.572], [3.85, 6.738, 8.572], [3.85, 0.963, 8.572], [2.888, 8.663, 7.351], [2.888, 2.888, 7.351], [5.775, 11.55, 7.35], [5.775, 5.775, 7.35], [1.92, 6.743, 6.147], [1.92, 0.968, 6.147], [4.807, 7.695, 6.148], [4.807, 1.92, 6.148], [3.855, 10.583, 6.148], [3.855, 4.808, 6.148], [0.967, 9.63, 6.148], [0.967, 3.854, 6.148], [5.775, 11.55, 5.5], [5.775, 5.774, 5.5], [2.887, 8.663, 5.5], [2.887, 2.888, 5.5], [5.825, 6.619, 15.926], [3.02, 5.302, 16.449], [5.784, 11.013, 15.82], [2.892, 9.006, 16.303], [5.689, 14.519, 16.402], [2.727, 12.957, 16.439], [2.797, 6.826, 19.536], [5.597, 4.748, 19.341], [2.771, 10.661, 19.504], [5.594, 8.556, 19.205], [2.79, 14.544, 19.502], [5.637, 12.314, 19.214], [4.832, 6.88, 22.442], [1.944, 4.955, 22.442], [4.832, 10.73, 22.442], [1.944, 8.805, 22.442], [4.832, 14.58, 22.442], [1.944, 12.655, 22.442], [6.757, 6.88, 25.462], [3.869, 4.955, 25.462], [6.757, 10.73, 25.462], [3.869, 8.805, 25.462], [6.757, 14.58, 25.462], [3.869, 12.655, 25.462]]}, "work_of_adhesion_is_capped": "The calculated work to part is larger than the metal's own work of cohesion, so the work of adhesion is the latter. The work to part is the interface's, and a margin of under about 0.1 J/m² doesn't settle which would break first.", "run_times": ["search of a film's placings with PET-MAD (72 atoms): 46 s on 16 vCPUs (Intel Xeon).", "r²SCAN+rVV10 relaxation of a slab, 5 runs (24 to 72 atoms): 76 to 324 s each on 16 vCPUs (AMD EPYC, Intel Xeon)."]}